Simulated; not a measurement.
{"formula": "C2H9FeNO7P2", "space_group": "P-1", "property": "infrared spectrum", "method": {"name": "r²SCAN+U+rVV10 (U = 2.5 eV on Fe), from the harmonic vibrations at Γ and the Born charges, with those charges from Berry phases, and with the electronic permittivity in HSE06", "program": "dft", "known_error": "In our tests of r²SCAN on 200 measured infrared and Raman lines of 41 crystals, half of the frequencies were within 1.6% and nine in ten within 7%, soft ones worst, but no intensity was compared with a measurement; none of those tests was on a magnet."}, "notes": ["In our tests HSE06's electronic permittivity was 5% below the measured one in MnO, and 7 to 25% below PBEsol+U's in four oxides.", "By symmetry, the optical modes are 66Ag, seen in Raman spectra alone; and 63Au, seen in infrared spectra alone.", "Only a few kinds of bond are examined in naming a mode's motion, so it may also stretch others.", "The lines are at their harmonic, transverse frequencies. Stability away from Γ wasn't calculated. Intensities are areas, averaged over directions and for a mole of the formula as it's written. A relative one has the largest as 100, and is null where symmetry forbids the line. Only the main shares of the kinetic energy are given.", "The remaining notes are on the crystal's structure and ground state.", "In our tests on oxides, the gap in r²SCAN with a U missed measured ones by 0.5 eV on average, and was about as often too wide as too narrow.", "r²SCAN+U+rVV10 can choose the wrong magnetic order, or give one to a crystal that really has none."], "caution": "Some of these results are doubtful; see the notes after them.", "values": {"infrared_active_lines": 63, "strongest_line_cm-1": 2537, "its_intensity_km_per_mol": 4789, "total_intensity_km_per_mol": 19184, "highest_polar_longitudinal_frequency_cm-1": 3528, "lines": [{"frequency_cm-1": 56, "symmetry": "Ag", "relative_intensity": null, "raman_active": true, "kinetic_energy": "O 43%, P 22%"}, {"frequency_cm-1": 63, "symmetry": "Ag", "relative_intensity": null, "raman_active": true, "kinetic_energy": "O 51%, Fe 21%, P 17%"}, {"frequency_cm-1": 89, "symmetry": "Au", "relative_intensity": 0, "raman_active": false, "kinetic_energy": "O 78%"}, {"frequency_cm-1": 100, "symmetry": "Ag", "relative_intensity": null, "raman_active": true, "kinetic_energy": "O 64%"}, {"frequency_cm-1": 101, "symmetry": "Au", "relative_intensity": 0, "raman_active": false, "kinetic_energy": "O 63%"}, {"frequency_cm-1": 108, "symmetry": "Ag", "relative_intensity": null, "raman_active": true, "kinetic_energy": "O 53%"}, {"frequency_cm-1": 119, "symmetry": "Ag", "relative_intensity": null, "raman_active": true, "kinetic_energy": "O 70%"}, {"frequency_cm-1": 141, "symmetry": "Au", "relative_intensity": 0, "raman_active": false, "kinetic_energy": "O 39%, Fe 25%"}, {"frequency_cm-1": 146, "symmetry": "Ag", "relative_intensity": null, "raman_active": true, "kinetic_energy": "O 71%, P 16%"}, {"frequency_cm-1": 153, "symmetry": "Ag", "relative_intensity": null, "raman_active": true, "kinetic_energy": "O 39%, C 22%, Fe 15%"}, {"frequency_cm-1": 154, "symmetry": "Au", "relative_intensity": 0, "raman_active": false, "kinetic_energy": "O 68%"}, {"frequency_cm-1": 159, "symmetry": "Au", "relative_intensity": 0, "raman_active": false, "kinetic_energy": "O 49%, N 29%"}, {"frequency_cm-1": 179, "symmetry": "Ag", "relative_intensity": null, "raman_active": true, "kinetic_energy": "O 59%, P 16%"}, {"frequency_cm-1": 182, "symmetry": "Au", "relative_intensity": 0, "raman_active": false, "kinetic_energy": "O 41%, Fe 21%, C 19%"}, {"frequency_cm-1": 183, "symmetry": "Ag", "relative_intensity": null, "raman_active": true, "kinetic_energy": "Fe 38%, O 32%"}, {"frequency_cm-1": 191, "symmetry": "Ag", "relative_intensity": null, "raman_active": true, "kinetic_energy": "N 37%, O 26%"}, {"frequency_cm-1": 198, "symmetry": "Au", "relative_intensity": 0, "raman_active": false, "kinetic_energy": "O 34%, N 34%"}, {"frequency_cm-1": 206, "symmetry": "Au", "relative_intensity": 0, "raman_active": false, "kinetic_energy": "Fe 38%, O 29%, N 17%"}, {"frequency_cm-1": 206, "symmetry": "Ag", "relative_intensity": null, "raman_active": true, "kinetic_energy": "O 45%, Fe 27%"}, {"frequency_cm-1": 211, "symmetry": "Ag", "relative_intensity": null, "raman_active": true, "kinetic_energy": "Fe 33%, N 28%, O 20%"}, {"frequency_cm-1": 219, "symmetry": "Au", "relative_intensity": 3, "raman_active": false, "kinetic_energy": "O 40%, Fe 26%, N 16%"}, {"frequency_cm-1": 229, "symmetry": "Ag", "relative_intensity": null, "raman_active": true, "kinetic_energy": "O 44%, Fe 19%"}, {"frequency_cm-1": 237, "symmetry": "Au", "relative_intensity": 2, "raman_active": false, "kinetic_energy": "C 31%, O 27%, H 22%"}, {"frequency_cm-1": 242, "symmetry": "Ag", "relative_intensity": null, "raman_active": true, "kinetic_energy": "H 30%, C 26%, Fe 19%"}, {"frequency_cm-1": 249, "symmetry": "Au", "relative_intensity": 2, "raman_active": false, "kinetic_energy": "O 50%, Fe 24%"}, {"frequency_cm-1": 251, "symmetry": "Ag", "relative_intensity": null, "raman_active": true, "kinetic_energy": "O 54%, H 23%"}, {"frequency_cm-1": 256, "symmetry": "Ag", "relative_intensity": null, "raman_active": true, "kinetic_energy": "H 56%, O 16%"}, {"frequency_cm-1": 262, "symmetry": "Au", "relative_intensity": 5, "raman_active": false, "kinetic_energy": "O 34%, H 22%, Fe 20%"}, {"frequency_cm-1": 268, "symmetry": "Ag", "relative_intensity": null, "raman_active": true, "kinetic_energy": "Fe 30%, O 28%, N 20%"}, {"frequency_cm-1": 270, "symmetry": "Au", "relative_intensity": 1, "raman_active": false, "kinetic_energy": "H 35%, O 30%, C 16%"}, {"frequency_cm-1": 272, "symmetry": "Au", "relative_intensity": 0, "raman_active": false, "kinetic_energy": "H 33%, O 23%, N 19%"}, {"frequency_cm-1": 279, "symmetry": "Au", "relative_intensity": 1, "raman_active": false, "kinetic_energy": "O 41%, H 26%, N 21%"}, {"frequency_cm-1": 280, "symmetry": "Ag", "relative_intensity": null, "raman_active": true, "kinetic_energy": "O 36%, N 32%, H 22%"}, {"frequency_cm-1": 293, "symmetry": "Ag", "relative_intensity": null, "raman_active": true, "kinetic_energy": "O 66%"}, {"frequency_cm-1": 294, "symmetry": "Au", "relative_intensity": 1, "raman_active": false, "kinetic_energy": "O 71%"}, {"frequency_cm-1": 317, "symmetry": "Au", "relative_intensity": 2, "raman_active": false, "kinetic_energy": "O 75%, P 16%"}, {"frequency_cm-1": 319, "symmetry": "Ag", "relative_intensity": null, "raman_active": true, "kinetic_energy": "O 72%"}, {"frequency_cm-1": 348, "symmetry": "Au", "relative_intensity": 5, "raman_active": false, "kinetic_energy": "O 64%, N 16%"}, {"frequency_cm-1": 348, "symmetry": "Ag", "relative_intensity": null, "raman_active": true, "kinetic_energy": "O 74%"}, {"frequency_cm-1": 361, "symmetry": "Au", "relative_intensity": 2, "raman_active": false, "kinetic_energy": "O 71%"}, {"frequency_cm-1": 367, "symmetry": "Ag", "relative_intensity": null, "raman_active": true, "kinetic_energy": "O 67%, P 17%"}, {"frequency_cm-1": 409, "symmetry": "Ag", "relative_intensity": null, "raman_active": true, "kinetic_energy": "O 79%"}, {"frequency_cm-1": 413, "symmetry": "Au", "relative_intensity": 2, "raman_active": false, "kinetic_energy": "O 75%"}, {"frequency_cm-1": 414, "symmetry": "Ag", "relative_intensity": null, "raman_active": true, "kinetic_energy": "H 49%, O 40%"}, {"frequency_cm-1": 416, "symmetry": "Au", "relative_intensity": 1, "raman_active": false, "kinetic_energy": "H 79%, O 16%", "motion": "turns NH₄ groups"}, {"frequency_cm-1": 427, "symmetry": "Ag", "relative_intensity": null, "raman_active": true, "kinetic_energy": "H 46%, O 43%"}, {"frequency_cm-1": 429, "symmetry": "Au", "relative_intensity": 0, "raman_active": false, "kinetic_energy": "O 61%, H 25%"}, {"frequency_cm-1": 441, "symmetry": "Au", "relative_intensity": 1, "raman_active": false, "kinetic_energy": "O 55%, H 30%"}, {"frequency_cm-1": 458, "symmetry": "Ag", "relative_intensity": null, "raman_active": true, "kinetic_energy": "O 72%", "motion": "bends HPO₃ groups"}, {"frequency_cm-1": 469, "symmetry": "Ag", "relative_intensity": null, "raman_active": true, "kinetic_energy": "H 83%", "motion": "turns NH₄ groups"}, {"frequency_cm-1": 470, "symmetry": "Au", "relative_intensity": 1, "raman_active": false, "kinetic_energy": "H 62%, O 32%", "motion": "turns NH₄ groups"}, {"frequency_cm-1": 475, "symmetry": "Au", "relative_intensity": 0, "raman_active": false, "kinetic_energy": "O 50%, H 33%"}, {"frequency_cm-1": 482, "symmetry": "Ag", "relative_intensity": null, "raman_active": true, "kinetic_energy": "O 50%, H 32%"}, {"frequency_cm-1": 484, "symmetry": "Au", "relative_intensity": 1, "raman_active": false, "kinetic_energy": "O 59%, H 17%, P 16%", "motion": "bends PO₃ groups"}, {"frequency_cm-1": 494, "symmetry": "Ag", "relative_intensity": null, "raman_active": true, "kinetic_energy": "O 50%, H 30%"}, {"frequency_cm-1": 495, "symmetry": "Au", "relative_intensity": 1, "raman_active": false, "kinetic_energy": "H 46%, O 34%"}, {"frequency_cm-1": 495, "symmetry": "Ag", "relative_intensity": null, "raman_active": true, "kinetic_energy": "O 45%, H 38%"}, {"frequency_cm-1": 548, "symmetry": "Au", "relative_intensity": 3, "raman_active": false, "kinetic_energy": "O 55%, P 25%"}, {"frequency_cm-1": 551, "symmetry": "Ag", "relative_intensity": null, "raman_active": true, "kinetic_energy": "O 53%, P 24%, H 15%"}, {"frequency_cm-1": 554, "symmetry": "Au", "relative_intensity": 0, "raman_active": false, "kinetic_energy": "O 42%, P 20%, C 19%"}, {"frequency_cm-1": 556, "symmetry": "Ag", "relative_intensity": null, "raman_active": true, "kinetic_energy": "O 49%, P 24%, C 16%"}, {"frequency_cm-1": 567, "symmetry": "Ag", "relative_intensity": null, "raman_active": true, "kinetic_energy": "O 41%, P 23%, C 22%"}, {"frequency_cm-1": 580, "symmetry": "Au", "relative_intensity": 3, "raman_active": false, "kinetic_energy": "O 44%, P 26%, C 16%"}, {"frequency_cm-1": 641, "symmetry": "Ag", "relative_intensity": null, "raman_active": true, "kinetic_energy": "H 34%, P 33%, O 27%"}, {"frequency_cm-1": 661, "symmetry": "Au", "relative_intensity": 2, "raman_active": false, "kinetic_energy": "P 44%, O 41%"}, {"frequency_cm-1": 704, "symmetry": "Au", "relative_intensity": 7, "raman_active": false, "kinetic_energy": "H 84%", "motion": "bends C₂H₄O groups"}, {"frequency_cm-1": 705, "symmetry": "Ag", "relative_intensity": null, "raman_active": true, "kinetic_energy": "H 56%, O 24%"}, {"frequency_cm-1": 795, "symmetry": "Ag", "relative_intensity": null, "raman_active": true, "kinetic_energy": "C 53%, H 26%", "motion": "stretches C–P"}, {"frequency_cm-1": 796, "symmetry": "Au", "relative_intensity": 2, "raman_active": false, "kinetic_energy": "C 52%, H 26%", "motion": "stretches C–P"}, {"frequency_cm-1": 882, "symmetry": "Ag", "relative_intensity": null, "raman_active": true, "kinetic_energy": "O 46%, C 27%, H 18%"}, {"frequency_cm-1": 887, "symmetry": "Au", "relative_intensity": 3, "raman_active": false, "kinetic_energy": "O 42%, C 32%, H 22%"}, {"frequency_cm-1": 905, "symmetry": "Ag", "relative_intensity": null, "raman_active": true, "kinetic_energy": "O 53%, H 19%, P 18%", "motion": "stretches P–O"}, {"frequency_cm-1": 906, "symmetry": "Au", "relative_intensity": 14, "raman_active": false, "kinetic_energy": "O 61%, P 24%", "motion": "stretches P–O"}, {"frequency_cm-1": 913, "symmetry": "Au", "relative_intensity": 3, "raman_active": false, "kinetic_energy": "H 95%", "motion": "bends HPO₃ groups"}, {"frequency_cm-1": 914, "symmetry": "Ag", "relative_intensity": null, "raman_active": true, "kinetic_energy": "H 90%", "motion": "bends HPO₃ groups"}, {"frequency_cm-1": 1000, "symmetry": "Au", "relative_intensity": 4, "raman_active": false, "kinetic_energy": "O 76%, P 19%", "motion": "stretches P–O"}, {"frequency_cm-1": 1004, "symmetry": "Ag", "relative_intensity": null, "raman_active": true, "kinetic_energy": "O 79%, P 16%", "motion": "stretches P–O symmetrically"}, {"frequency_cm-1": 1033, "symmetry": "Au", "relative_intensity": 10, "raman_active": false, "kinetic_energy": "O 64%, P 27%", "motion": "stretches P–O symmetrically"}, {"frequency_cm-1": 1043, "symmetry": "Ag", "relative_intensity": null, "raman_active": true, "kinetic_energy": "O 63%, P 27%", "motion": "stretches P–O"}, {"frequency_cm-1": 1075, "symmetry": "Ag", "relative_intensity": null, "raman_active": true, "kinetic_energy": "O 47%, P 35%", "motion": "stretches P–O antisymmetrically"}, {"frequency_cm-1": 1077, "symmetry": "Au", "relative_intensity": 13, "raman_active": false, "kinetic_energy": "O 58%, P 39%", "motion": "stretches P–O antisymmetrically"}, {"frequency_cm-1": 1085, "symmetry": "Ag", "relative_intensity": null, "raman_active": true, "kinetic_energy": "C 58%, O 22%"}, {"frequency_cm-1": 1087, "symmetry": "Au", "relative_intensity": 2, "raman_active": false, "kinetic_energy": "C 73%, H 15%"}, {"frequency_cm-1": 1117, "symmetry": "Au", "relative_intensity": 17, "raman_active": false, "kinetic_energy": "O 54%, P 40%", "motion": "stretches P–O antisymmetrically"}, {"frequency_cm-1": 1119, "symmetry": "Ag", "relative_intensity": null, "raman_active": true, "kinetic_energy": "O 29%, H 25%, P 24%"}, {"frequency_cm-1": 1119, "symmetry": "Au", "relative_intensity": 10, "raman_active": false, "kinetic_energy": "H 43%, C 32%", "motion": "bends C₂H₄O groups"}, {"frequency_cm-1": 1121, "symmetry": "Ag", "relative_intensity": null, "raman_active": true, "kinetic_energy": "H 36%, C 25%, O 21%", "motion": "bends C₂H₄O groups"}, {"frequency_cm-1": 1129, "symmetry": "Au", "relative_intensity": 12, "raman_active": false, "kinetic_energy": "H 30%, C 28%, O 24%"}, {"frequency_cm-1": 1142, "symmetry": "Ag", "relative_intensity": null, "raman_active": true, "kinetic_energy": "C 37%, O 24%, H 23%"}, {"frequency_cm-1": 1151, "symmetry": "Ag", "relative_intensity": null, "raman_active": true, "kinetic_energy": "O 44%, P 34%", "motion": "stretches P–O"}, {"frequency_cm-1": 1151, "symmetry": "Au", "relative_intensity": 9, "raman_active": false, "kinetic_energy": "C 35%, O 26%, P 20%"}, {"frequency_cm-1": 1313, "symmetry": "Ag", "relative_intensity": null, "raman_active": true, "kinetic_energy": "H 93%", "motion": "bends HPO₃ groups"}, {"frequency_cm-1": 1314, "symmetry": "Au", "relative_intensity": 2, "raman_active": false, "kinetic_energy": "H 94%", "motion": "bends HPO₃ groups"}, {"frequency_cm-1": 1355, "symmetry": "Au", "relative_intensity": 1, "raman_active": false, "kinetic_energy": "H 77%, C 16%", "motion": "bends C₂H₄O groups"}, {"frequency_cm-1": 1362, "symmetry": "Ag", "relative_intensity": null, "raman_active": true, "kinetic_energy": "H 78%, C 15%", "motion": "bends C₂H₄O groups"}, {"frequency_cm-1": 1390, "symmetry": "Au", "relative_intensity": 0, "raman_active": false, "kinetic_energy": "H 82%, C 17%", "motion": "bends C₂H₄O groups"}, {"frequency_cm-1": 1393, "symmetry": "Ag", "relative_intensity": null, "raman_active": true, "kinetic_energy": "H 83%, C 17%", "motion": "bends C₂H₄O groups"}, {"frequency_cm-1": 1429, "symmetry": "Au", "relative_intensity": 3, "raman_active": false, "kinetic_energy": "H 87%", "motion": "bends NH₄ groups"}, {"frequency_cm-1": 1450, "symmetry": "Ag", "relative_intensity": null, "raman_active": true, "kinetic_energy": "H 89%", "motion": "bends NH₄ groups"}, {"frequency_cm-1": 1468, "symmetry": "Au", "relative_intensity": 0, "raman_active": false, "kinetic_energy": "H 96%", "motion": "bends C₂H₄O groups"}, {"frequency_cm-1": 1476, "symmetry": "Au", "relative_intensity": 1, "raman_active": false, "kinetic_energy": "H 92%", "motion": "bends C₂H₄O groups"}, {"frequency_cm-1": 1478, "symmetry": "Ag", "relative_intensity": null, "raman_active": true, "kinetic_energy": "H 96%", "motion": "bends C₂H₄O groups"}, {"frequency_cm-1": 1485, "symmetry": "Ag", "relative_intensity": null, "raman_active": true, "kinetic_energy": "H 95%", "motion": "bends C₂H₄O groups"}, {"frequency_cm-1": 1493, "symmetry": "Au", "relative_intensity": 2, "raman_active": false, "kinetic_energy": "H 91%", "motion": "bends NH₄ groups"}, {"frequency_cm-1": 1501, "symmetry": "Ag", "relative_intensity": null, "raman_active": true, "kinetic_energy": "H 89%", "motion": "bends NH₄ groups"}, {"frequency_cm-1": 1525, "symmetry": "Au", "relative_intensity": 5, "raman_active": false, "kinetic_energy": "H 88%", "motion": "bends NH₄ groups"}, {"frequency_cm-1": 1532, "symmetry": "Ag", "relative_intensity": null, "raman_active": true, "kinetic_energy": "H 88%", "motion": "bends NH₄ groups"}, {"frequency_cm-1": 1728, "symmetry": "Au", "relative_intensity": 1, "raman_active": false, "kinetic_energy": "H 100%", "motion": "bends NH₄ groups"}, {"frequency_cm-1": 1731, "symmetry": "Ag", "relative_intensity": null, "raman_active": true, "kinetic_energy": "H 100%", "motion": "bends NH₄ groups"}, {"frequency_cm-1": 1746, "symmetry": "Ag", "relative_intensity": null, "raman_active": true, "kinetic_energy": "H 100%", "motion": "bends NH₄ groups"}, {"frequency_cm-1": 1749, "symmetry": "Au", "relative_intensity": 0, "raman_active": false, "kinetic_energy": "H 100%", "motion": "bends NH₄ groups"}, {"frequency_cm-1": 2537, "symmetry": "Au", "relative_intensity": 100, "raman_active": false, "kinetic_energy": "H 92%", "motion": "stretches O–H"}, {"frequency_cm-1": 2546, "symmetry": "Ag", "relative_intensity": null, "raman_active": true, "kinetic_energy": "H 92%", "motion": "stretches O–H"}, {"frequency_cm-1": 3025, "symmetry": "Ag", "relative_intensity": null, "raman_active": true, "kinetic_energy": "H 97%", "motion": "stretches C–H symmetrically"}, {"frequency_cm-1": 3025, "symmetry": "Au", "relative_intensity": 0, "raman_active": false, "kinetic_energy": "H 97%", "motion": "stretches C–H symmetrically"}, {"frequency_cm-1": 3103, "symmetry": "Au", "relative_intensity": 0, "raman_active": false, "kinetic_energy": "H 91%", "motion": "stretches C–H antisymmetrically"}, {"frequency_cm-1": 3103, "symmetry": "Ag", "relative_intensity": null, "raman_active": true, "kinetic_energy": "H 91%", "motion": "stretches C–H antisymmetrically"}, {"frequency_cm-1": 3130, "symmetry": "Ag", "relative_intensity": null, "raman_active": true, "kinetic_energy": "H 91%", "motion": "stretches C–H antisymmetrically"}, {"frequency_cm-1": 3130, "symmetry": "Au", "relative_intensity": 0, "raman_active": false, "kinetic_energy": "H 91%", "motion": "stretches C–H antisymmetrically"}, {"frequency_cm-1": 3135, "symmetry": "Au", "relative_intensity": 29, "raman_active": false, "kinetic_energy": "H 93%", "motion": "stretches N–H antisymmetrically"}, {"frequency_cm-1": 3140, "symmetry": "Ag", "relative_intensity": null, "raman_active": true, "kinetic_energy": "H 92%", "motion": "stretches N–H antisymmetrically"}, {"frequency_cm-1": 3176, "symmetry": "Au", "relative_intensity": 12, "raman_active": false, "kinetic_energy": "H 96%", "motion": "stretches N–H"}, {"frequency_cm-1": 3179, "symmetry": "Ag", "relative_intensity": null, "raman_active": true, "kinetic_energy": "H 96%", "motion": "stretches N–H"}, {"frequency_cm-1": 3214, "symmetry": "Ag", "relative_intensity": null, "raman_active": true, "kinetic_energy": "H 93%", "motion": "stretches N–H"}, {"frequency_cm-1": 3217, "symmetry": "Au", "relative_intensity": 38, "raman_active": false, "kinetic_energy": "H 92%", "motion": "stretches N–H antisymmetrically"}, {"frequency_cm-1": 3230, "symmetry": "Ag", "relative_intensity": null, "raman_active": true, "kinetic_energy": "H 91%", "motion": "stretches N–H antisymmetrically"}, {"frequency_cm-1": 3245, "symmetry": "Au", "relative_intensity": 31, "raman_active": false, "kinetic_energy": "H 92%", "motion": "stretches N–H antisymmetrically"}, {"frequency_cm-1": 3505, "symmetry": "Ag", "relative_intensity": null, "raman_active": true, "kinetic_energy": "H 94%", "motion": "stretches O–H"}, {"frequency_cm-1": 3511, "symmetry": "Au", "relative_intensity": 23, "raman_active": false, "kinetic_energy": "H 94%", "motion": "stretches O–H"}]}, "structure": {"cell": {"a": 5.504, "b": 7.668, "c": 9.876, "alpha": 71.61, "beta": 82.67, "gamma": 87.3}, "sites": [["N", "2i", 0.2052, 0.146, 0.3655], ["H", "2i", 0.0507, 0.1825, 0.3133], ["H", "2i", 0.125, 0.7977, 0.0589], ["H", "2i", 0.1587, 0.1246, 0.474], ["H", "2i", 0.2331, 0.8425, 0.8409], ["H", "2i", 0.2087, 0.3882, 0.0339], ["H", "2i", 0.2677, 0.1506, 0.0564], ["H", "2i", 0.2915, 0.0331, 0.3446], ["H", "2i", 0.3186, 0.2595, 0.3327], ["H", "2i", 0.4936, 0.3167, 0.9629], ["Fe", "2i", 0.1777, 0.6372, 0.3633], ["C", "2i", 0.1933, 0.3163, 0.843], ["C", "2i", 0.2973, 0.2903, 0.9833], ["P", "2i", 0.2763, 0.544, 0.7122], ["P", "2i", 0.2821, 0.14, 0.7552], ["O", "2i", 0.073, 0.6864, 0.137], ["O", "2i", 0.0978, 0.1586, 0.6487], ["O", "2i", 0.1245, 0.5573, 0.5893], ["O", "2i", 0.2023, 0.6928, 0.7804], ["O", "2i", 0.2357, 0.9514, 0.8805], ["O", "2i", 0.4481, 0.4618, 0.3303], ["O", "2i", 0.4519, 0.8464, 0.3072]], "relaxed_in": "r²SCAN+U+rVV10 (U = 2.5 eV on Fe)", "starting_structure": "a measured one from the Crystallography Open Database"}, "ground_state": {"method": "r²SCAN+U+rVV10", "program": "dft", "energy_above_hull_meV_per_atom": 90, "magnetic_order": "antiferromagnetic"}, "notes_on_the_results": {"notes": ["The Born charges, as means over directions and each element's atoms, are −0.87 for N, 0.44 for H, 2.31 for Fe, −0.06 for C, 3.07 for P and −1.63 for O. A line's dipole needn't follow from the mean Born charges, since their principal values run from −0.16 to 2.31 for H, from 1.87 to 2.92 for Fe, from −0.57 to 0.56 for C, from 2.40 to 3.47 for P and from −3.12 to −0.65 for O.", "A proton lies in a short hydrogen bond, which harmonic vibrations describe poorly."]}, "run_times": {"this_property": ["r²SCAN+U+rVV10 finite-difference Γ-point phonons with their ground state (88 atoms, 12 k-points, spin-polarised): 1.8 h on 16 vCPUs (Intel Xeon).", "r²SCAN+U+rVV10 single point with Berry-phase polarisation, 133 runs (88 atoms, 18 k-points, spin-polarised): 19 s to 2.1 min each on 16 vCPUs, summing to 1.7 h.", "HSE06 single point (88 atoms, 8 k-points, spin-polarised): 31 min on 16 vCPUs (AMD EPYC).", "HSE06 DFPT permittivity and Born charges with their ground state (88 atoms, 8 k-points, spin-polarised): 79 min on 32 vCPUs (AMD EPYC).", "Together these used 106 vCPU-hours."]}}